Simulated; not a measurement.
{"capacitor": "A film of polar (Pca2₁) Hf₀.₅Zr₀.₅O₂ (001), 8 cation planes thick, at the polar bulk's lattice, between W(110) electrodes, with Pt in place of the metal of the electrode's first plane at the top face", "model": "It's a periodic stack at 0 K, which starts as one domain with abrupt, coherent interfaces, though the search may move their outermost anions. One slab of the electrode joins the film's top to the next image's bottom, which shorts the capacitor. The cell's area is 79.2 Å², each plane has 6 of the film's cations, and the electrodes are strained onto it. The alloy is one ordered arrangement, with the same composition in every layer, so its gap can differ from a random alloy's. Unless a change is named, the film starts stoichiometric, with each face ending in half of a plane of O, one for each outermost cation. Polarisation is counted from the cubic fluorite's, with every O kept between its two planes of cations.", "method": "Plane-wave PAW DFT in VASP 6.6.1 at 520 eV, with 2 irreducible k-points, Gaussian smearing of 0.15 eV and no spin. For each face the learned potential PET-MAD proposed structures, from a basin-hopping search of the registry and the outermost atoms' places, at one orientation of the electrode. Where it found several low ones, they were ranked by three DFT steps each, in a film of 6 cation planes whose middle was held as in the bulk. The whole stack's atoms and its third cell vector were then relaxed in r²SCAN+rVV10, with PET-MAD proposing the steps. Every other method is a single point on that structure. A barrier is the distance from the Fermi level to the film's band edge, extrapolated to its outermost cations along the straight line of the electrostatic potential at its middle's atoms, whose slope is the field. In a polar (001) fluorite that line is fitted with a tail from each face, which falls to 31% a plane, so its field is the one that the middle would have without the faces' distortions. r²SCAN+rVV10's edges are those of a crystal that repeats the film's middle, on a Γ-centred mesh and without spin–orbit coupling. Each other method's edges are those, moved by its difference from r²SCAN+rVV10 in the bulk. r²SCAN+rVV10, PBEsol, LDA and RPBE, whose gaps are too small, are each self-consistent in the whole stack, as is TASK, whose gap is wider. The values with HSE06's edges keep r²SCAN+rVV10's potential and Fermi level in the stack. The polarisation is the Berry phase of the crystal that repeats the middle, and the displacement field adds the electrons' response to the film's field, by PBEsol's optical permittivity. A layer's offset is null where it lacks a fifth or more of the bulk's anions. A contact is a pair within 1.2 times the sum of its covalent radii, and isn't a bond where anions lie between two metals.", "known_errors": "These ideal interfaces miss our marks against measured ones, which are rough, oxidised and full of defects. Our 52 barriers with HSE06's edges are a mean of 0.6 eV (28%) off, counting three that we couldn't calculate as wholly wrong, and their changes between electrodes 0.47 eV (94%), with 71% of signs right. In GaN the Fermi level always came out too near the valence band, by up to 1.2 eV. In our own tests, HSE06 in the whole stack differed from its edges alone by a mean of 0.15 eV, and by up to 0.7 (25%). An electrode twice as thick moved two stacks' barriers by up to 0.07 eV (3%), and Quantum ESPRESSO matched VASP's PBEsol barriers to a mean of 0.01 eV (under 1%). The barriers' changes on switching also miss our mark. Eight are a mean of 0.7 eV (130%) from measured ones, which is worse than guessing no change. SrRuO₃'s screening length on BaTiO₃ is 2.1 and 3.4 times two measured ones. An electrode twice as thick moved two stacks' changes by 0.05 eV (14 and 10%). The four built-in voltages that we checked against measurements were a mean of 1.3 V (about 190%) off, and two had the wrong sign. These energies have no measured values to be checked against. Faces of nearly the same energy can have very different barriers, and the search can miss a lower one. Between HfO₂, Hf₀.₅Zr₀.₅O₂ and ZrO₂ on one electrode, beyond the usual shift between those films, 30% of the barriers differed by over 0.25 eV (14% of their mean), and the worst by 2.5 eV, which can reverse the change on switching. So such a difference may come from the face that was found, and not from the film or electrode.", "numerical_checks": {"polarised_upwards": "The relaxation took 14 DFT points, and left a largest force of 0.034 eV/Å. With the faces' tails fitted, r²SCAN+rVV10's voltage across the film, as the top's barrier less the bottom's, is 1.40 V, where a plain line gives 0.96. A single point with spin ended with no moment over 0.05 µB. A finer k-mesh moves PBEsol's barriers by up to 0.007 eV (0.2% of its gap), and the voltage across the film from 1.310 to 1.311 V (by 0%).", "polarised_downwards": "The relaxation took 10 DFT points, and left a largest force of 0.045 eV/Å. With the faces' tails fitted, r²SCAN+rVV10's voltage across the film, as the top's barrier less the bottom's, is 0.19 V, where a plain line gives 0.40. A single point with spin ended with no moment over 0.05 µB. A finer k-mesh moves PBEsol's barriers by up to 0.007 eV (0.2% of its gap), and the voltage across the film from 0.196 to 0.185 V (by 5%)."}, "the_film's_bulk": {"lattice": "stress-free", "atoms_in_its_cell": 12, "that_cell's_r²SCAN+rVV10_edges_A": [5.245, 5.035, 5.057], "angles_deg": [90.0, 90.0, 90.0], "gaps_eV": {"r²SCAN+rVV10": 4.59, "PBEsol": 4.03, "LDA": 3.97, "RPBE": 4.14, "TASK": 5.33, "HSE06": 5.75}, "the_polar_phase's_r²SCAN+rVV10_polarisation_across_the_film_uC_per_cm2": 54.7, "its_PBEsol_optical_permittivity": 5.22}, "the_electrodes": {"crystal": "bcc W", "face": "W(110)", "r²SCAN+rVV10_bulk_a_b_c_A": [3.153, 3.153, 3.153], "principal_strains_to_fit_the_film_percent": [2.1, 0.3], "atomic_planes": 5, "atoms_in_its_first_plane": {"W": 11}}, "on_switching": {"about": "Each polarity has its own lowest interfaces, so these include any change in their bonding or registry, which a real electrode may not follow. The effective screening length is ε₀ times the barrier's change over the displacement field's, and is negative where that bonding outweighs the imperfect screening.", "the_bottom_electrode": {"electron_barrier_with_the_polarisation_pointing_away_less_towards_it_eV": {"r²SCAN+rVV10": -0.32, "PBEsol": -0.29, "LDA": -0.29, "RPBE": -0.31, "TASK": -0.32, "the_methods_agree_in_sign": "yes", "PBEsol_on_a_finer_k-mesh": -0.3}, "r²SCAN+rVV10_effective_screening_length_A": -0.023}, "the_top_electrode": {"electron_barrier_with_the_polarisation_pointing_away_less_towards_it_eV": {"r²SCAN+rVV10": -0.89, "PBEsol": -0.82, "LDA": -0.81, "RPBE": -0.85, "TASK": -0.96, "the_methods_agree_in_sign": "yes", "PBEsol_on_a_finer_k-mesh": -0.82}, "r²SCAN+rVV10_effective_screening_length_A": -0.064}, "built-in_voltage_as_the_top's_electron_barrier_less_the_bottom's_interpolated_to_no_displacement_field_V": {"r²SCAN+rVV10": 0.7, "PBEsol": 0.67, "LDA": 0.67, "RPBE": 0.66, "TASK": 0.74, "the_methods_agree_in_sign": "yes"}, "mean_of_the_two_electron_barriers_upwards_less_downwards_eV": {"r²SCAN+rVV10": 0.28, "PBEsol": 0.27, "LDA": 0.26, "RPBE": 0.27, "TASK": 0.32, "the_methods_agree_in_sign": "yes"}, "energy_polarised_upwards_less_downwards_J_per_m2": {"r²SCAN+rVV10": -1.1, "PBEsol": -1.02, "LDA": -1.15, "RPBE": -0.64, "the_methods_agree_in_sign": "yes", "PBEsol_on_a_finer_k-mesh": -1.02}, "r²SCAN+rVV10_voltage_on_the_top_electrode_that_would_make_both_equally_stable_to_first_order_V": 0.89}, "what_the_change_does": {"about": "These are against the same capacitor with no change. The changed face was searched afresh, so they include any change in its reconstruction or registry, which can outweigh a small change's own effect.", "without_the_change": "It stays polar, with 107% of the bulk's polarisation across its middle.", "polarised_upwards": {"outcome": "It stays polar, with 123% of the bulk's polarisation across its middle.", "shift_of_the_top's_electron_barrier_eV": {"r²SCAN+rVV10": 1.11, "PBEsol": 1.05, "LDA": 1.04, "RPBE": 1.05, "TASK": 1.19, "the_methods_agree_in_sign": "yes"}}, "polarised_downwards": {"outcome": "It stays polar, with 96% of the bulk's polarisation across its middle.", "shift_of_the_top's_electron_barrier_eV": {"r²SCAN+rVV10": 0.7, "PBEsol": 0.67, "LDA": 0.67, "RPBE": 0.65, "TASK": 0.75, "the_methods_agree_in_sign": "yes"}}}, "polarised_upwards": {"outcome": "It stays polar, with 123% of the bulk's polarisation across its middle.", "between_the_outermost_cation_planes_A": 17.4, "barriers_at_the_bottom_and_top_eV": {"HSE06's edges on r²SCAN+rVV10's line-up": {"for_electrons": [2.18, 3.57], "for_holes": [3.65, 2.25]}, "r²SCAN+rVV10": {"for_electrons": [1.75, 3.15], "for_holes": [2.91, 1.52]}, "PBEsol": {"for_electrons": [1.48, 2.79], "for_holes": [2.61, 1.3]}, "LDA": {"for_electrons": [1.43, 2.72], "for_holes": [2.62, 1.32]}, "RPBE": {"for_electrons": [1.55, 2.87], "for_holes": [2.66, 1.34]}, "TASK": {"for_electrons": [2.11, 3.59], "for_holes": [3.29, 1.81]}, "PBEsol_on_a_finer_k-mesh": {"for_electrons": [1.48, 2.79], "for_holes": [2.62, 1.31]}}, "upward_field_in_the_film_MV_per_cm": {"r²SCAN+rVV10": 8.0, "PBEsol": 7.5, "LDA": 7.4, "RPBE": 7.6, "TASK": 8.5}, "r²SCAN+rVV10_in_the_middle": {"upward_polarisation_of_its_structure_at_no_field_uC_per_cm2": 67.3, "upward_displacement_field_uC_per_cm2": 71.0, "strain_across_the_film_percent": -0.8}, "r²SCAN+rVV10_cation_planes_from_the_bottom": {"height_A": [0.0, 2.5, 5.03, 7.54, 10.06, 12.56, 15.02, 17.4], "cations'_offset_above_their_layer's_anions_A": [null, 0.33, 0.35, 0.35, 0.36, 0.37, 0.38, null], "that_offset_in_the_bulk_A": [0.29, 0.29, 0.29, 0.29, 0.29, 0.29, 0.29, 0.29], "states_at_the_Fermi_level_per_eV_and_cation": [0.08, 0.0041, 0.00019, 1.6e-05, 5.9e-05, 0.00068, 0.0049, 0.12], "nearest_phase_of_each_pair_of_neighbouring_layers": ["polar upwards", "polar upwards", "polar upwards", "polar upwards", "polar upwards", "polar upwards", "polar upwards, but distorted"], "cations'_mean_Bader_charge_e": [2.47, 2.67, 2.67, 2.67, 2.67, 2.67, 2.67, 2.49]}, "r²SCAN+rVV10_interfaces": {"bottom": {"outermost_cations_to_the_electrode's_first_plane_A": 2.83, "that_plane's_buckling_A": 0.23, "outermost_non-metals'_heights_beyond_those_cations_A": {"O": [1.19, 1.25, 1.28, 1.41, 1.42, 1.51]}, "contacts_from_the_film_to_the_electrode": [{"pair": "O–W", "per_nm2": 18.9, "shortest_and_mean_A": [2.05, 2.17]}, {"pair": "Zr–W", "per_nm2": 13.9, "shortest_and_mean_A": [2.97, 3.45]}, {"pair": "Hf–W", "per_nm2": 13.9, "shortest_and_mean_A": [2.97, 3.5]}], "Bader_charge_of_the_electrode's_nearer_half_e_per_nm2": 3.67, "outermost_non-metals'_mean_Bader_charges_e": {"O": -1.25}, "search": "PET-MAD relaxed 192 structures, and DFT tried 4. In J/m² over the chosen one they had 0.00, 0.04, 0.20, 0.16 in r²SCAN+rVV10, roughly, and 0.00, 0.04, 0.13, 0.14 on PET-MAD."}, "top": {"outermost_cations_to_the_electrode's_first_plane_A": 2.57, "that_plane's_buckling_A": 0.14, "outermost_non-metals'_heights_beyond_those_cations_A": {"O": [-0.31, -0.28, 0.3, 0.31, 0.38, 0.4]}, "contacts_from_the_film_to_the_electrode": [{"pair": "O–Pt", "per_nm2": 5.0, "shortest_and_mean_A": [2.2, 2.25]}, {"pair": "Hf–Pt", "per_nm2": 12.6, "shortest_and_mean_A": [2.71, 3.23]}, {"pair": "Zr–Pt", "per_nm2": 11.4, "shortest_and_mean_A": [2.77, 3.09]}], "the_film_is_reconstructed_here": "Its atoms under the outermost cations lie up to 0.9 Å from the bulk's sites.", "Bader_charge_of_the_electrode's_nearer_half_e_per_nm2": -2.69, "outermost_non-metals'_mean_Bader_charges_e": {"O": -1.25}, "search": "PET-MAD relaxed 192 structures, and DFT tried 4. In J/m² over the chosen one they had 0.00, 0.01, 0.02, 0.03 in r²SCAN+rVV10, roughly, and 0.00, 0.01, 0.02, 0.08 on PET-MAD."}}, "r²SCAN+rVV10_structure": {"formula": "O96Hf24Zr24Pt11W44", "cell_A": [[5.245, 0.0, 0.0], [0.005, 15.105, 0.0], [0.093, 3.596, 31.496]], "only_these_atoms_are_printed": "those from 0.7 Å inside the outermost cations' planes to 3.7 Å outside", "atoms_x_y_z_A": "W 3.44 3.05 -2.95; W 0.66 4.57 -2.95; W 2.13 11.32 -2.93; W 3.91 0.48 -2.88; W 4.97 10.02 -2.87; W 1.00 1.76 -2.79; W 1.55 14.25 -2.78; W 2.50 8.49 -2.78; W 3.01 5.80 -2.77; W 0.06 7.11 -2.76; W 4.42 12.66 -2.72; O 1.37 9.95 -1.51; O 3.38 14.17 -1.42; O 4.21 8.71 -1.41; O 0.70 3.35 -1.28; O 3.29 4.21 -1.25; O 0.61 13.37 -1.19; Hf 5.06 4.89 -0.05; Zr 2.45 12.64 -0.04; Zr 2.42 2.59 -0.03; Hf 5.08 15.02 -0.01; Zr 2.54 7.53 0.04; Hf 5.12 10.00 0.09; O 0.76 6.61 0.57; O 3.38 0.91 0.63; O 3.39 10.96 0.63; O 4.68 5.70 17.09; O 2.12 6.79 17.12; Hf 0.24 7.48 17.28; Zr 2.82 4.97 17.40; Zr 2.84 10.06 17.40; Hf 0.22 12.55 17.43; Hf 0.12 2.59 17.44; Zr 2.76 0.04 17.45; O 2.15 11.93 17.70; O 4.78 10.70 17.71; O 1.99 1.88 17.78; O 4.61 0.78 17.80; Pt 1.05 4.86 19.89; Pt 3.89 3.62 19.94; Pt 5.19 10.42 19.95; Pt 1.58 2.10 19.96; Pt 2.86 9.00 19.96; Pt 2.35 11.79 19.96; Pt 0.46 7.69 19.98; Pt 4.36 0.81 19.99; Pt 3.34 6.32 20.01; Pt 1.94 14.47 20.01; Pt 4.76 13.20 20.03"}}, "polarised_downwards": {"outcome": "It stays polar, with 96% of the bulk's polarisation across its middle.", "between_the_outermost_cation_planes_A": 17.64, "barriers_at_the_bottom_and_top_eV": {"HSE06's edges on r²SCAN+rVV10's line-up": {"for_electrons": [2.49, 2.69], "for_holes": [3.26, 3.06]}, "r²SCAN+rVV10": {"for_electrons": [2.07, 2.26], "for_holes": [2.52, 2.33]}, "PBEsol": {"for_electrons": [1.78, 1.97], "for_holes": [2.25, 2.05]}, "LDA": {"for_electrons": [1.72, 1.92], "for_holes": [2.26, 2.05]}, "RPBE": {"for_electrons": [1.85, 2.02], "for_holes": [2.28, 2.11]}, "TASK": {"for_electrons": [2.43, 2.63], "for_holes": [2.9, 2.69]}, "PBEsol_on_a_finer_k-mesh": {"for_electrons": [1.78, 1.96], "for_holes": [2.24, 2.06]}}, "upward_field_in_the_film_MV_per_cm": {"r²SCAN+rVV10": 1.1, "PBEsol": 1.1, "LDA": 1.1, "RPBE": 0.9, "TASK": 1.1}, "r²SCAN+rVV10_in_the_middle": {"upward_polarisation_of_its_structure_at_no_field_uC_per_cm2": -52.8, "upward_displacement_field_uC_per_cm2": -52.3, "strain_across_the_film_percent": -0.1}, "r²SCAN+rVV10_cation_planes_from_the_bottom": {"height_A": [0.0, 2.49, 5.01, 7.53, 10.06, 12.59, 15.14, 17.64], "cations'_offset_above_their_layer's_anions_A": [null, -0.29, -0.29, -0.28, -0.28, -0.28, -0.27, null], "that_offset_in_the_bulk_A": [-0.29, -0.29, -0.29, -0.29, -0.29, -0.29, -0.29, -0.29], "states_at_the_Fermi_level_per_eV_and_cation": [0.22, 0.0085, 0.0006, 4.8e-05, 1.9e-05, 0.0002, 0.0031, 0.051], "cations'_mean_Bader_charge_e": [2.3, 2.66, 2.67, 2.67, 2.67, 2.67, 2.67, 2.61]}, "r²SCAN+rVV10_interfaces": {"bottom": {"outermost_cations_to_the_electrode's_first_plane_A": 2.58, "that_plane's_buckling_A": 0.33, "outermost_non-metals'_heights_beyond_those_cations_A": {"O": [0.35, 0.38, 0.46, 0.49, 0.54, 0.93]}, "contacts_from_the_film_to_the_electrode": [{"pair": "O–W", "per_nm2": 8.8, "shortest_and_mean_A": [2.02, 2.08]}, {"pair": "Zr–W", "per_nm2": 15.1, "shortest_and_mean_A": [2.84, 3.28]}, {"pair": "Hf–W", "per_nm2": 13.9, "shortest_and_mean_A": [2.87, 3.26]}], "Bader_charge_of_the_electrode's_nearer_half_e_per_nm2": 0.25, "outermost_non-metals'_mean_Bader_charges_e": {"O": -1.26}, "search": "PET-MAD relaxed 192 structures, and DFT tried 4. In J/m² over the chosen one they had 0.00, 0.08, 0.11, 0.12 in r²SCAN+rVV10, roughly, and 0.00, 0.07, 0.09, 0.11 on PET-MAD."}, "top": {"outermost_cations_to_the_electrode's_first_plane_A": 3.17, "that_plane's_buckling_A": 0.07, "outermost_non-metals'_heights_beyond_those_cations_A": {"O": [1.13, 1.13, 1.14, 1.15, 1.17, 1.21]}, "contacts_from_the_film_to_the_electrode": [{"pair": "O–Pt", "per_nm2": 7.6, "shortest_and_mean_A": [2.05, 2.1]}, {"pair": "Hf–Pt", "per_nm2": 7.6, "shortest_and_mean_A": [3.25, 3.54]}, {"pair": "Zr–Pt", "per_nm2": 8.8, "shortest_and_mean_A": [3.29, 3.52]}], "Bader_charge_of_the_electrode's_nearer_half_e_per_nm2": 1.12, "outermost_non-metals'_mean_Bader_charges_e": {"O": -1.18}, "search": "PET-MAD relaxed 192 structures, and DFT tried 4. In J/m² over the chosen one they had 0.00, 0.09, 0.04, 0.10 in r²SCAN+rVV10, roughly, and 0.00, 0.06, 0.08, 0.09 on PET-MAD."}}, "r²SCAN+rVV10_structure": {"formula": "O96Hf24Zr24W44Pt11", "cell_A": [[5.245, 0.0, 0.0], [0.005, 15.105, 0.0], [2.396, 2.202, 32.07]], "only_these_atoms_are_printed": "those from 0.7 Å inside the outermost cations' planes to 3.7 Å outside", "atoms_x_y_z_A": "W 4.96 6.95 -2.76; W 2.63 5.63 -2.75; W 1.59 11.10 -2.63; W 0.78 1.49 -2.61; W 1.17 13.84 -2.60; W 3.69 0.13 -2.60; W 3.91 12.46 -2.59; W 2.03 8.32 -2.51; W 4.51 9.75 -2.45; W 0.33 4.32 -2.44; W 3.10 2.84 -2.43; O 3.76 13.87 -0.93; O 1.13 13.90 -0.54; O 1.88 8.29 -0.49; O 4.46 9.43 -0.46; O 0.48 4.29 -0.38; O 3.10 3.05 -0.35; Zr 2.39 0.27 -0.08; Zr 2.53 10.16 0.00; Hf 5.05 2.42 0.00; Zr 2.47 4.97 0.02; Hf 5.09 12.50 0.03; Hf 5.21 7.60 0.04; O 4.50 13.52 16.98; O 1.85 14.19 17.06; O 1.88 9.17 17.06; O 4.47 3.47 17.07; Hf 0.12 10.30 17.59; Hf 0.06 0.20 17.61; Zr 2.75 12.41 17.64; Zr 2.84 7.41 17.66; Hf 0.20 5.23 17.67; Zr 2.69 2.31 17.70; O 4.48 6.68 18.77; O 1.82 6.04 18.78; O 1.39 11.46 18.79; O 3.75 0.81 18.79; O 1.12 1.55 18.81; O 4.03 11.14 18.86; Pt 4.70 7.29 20.77; Pt 4.26 10.12 20.78; Pt 1.86 8.72 20.80; Pt 2.28 5.96 20.81; Pt 3.45 0.51 20.82; Pt 3.78 12.86 20.82; Pt 0.98 14.20 20.83; Pt 0.61 1.83 20.83; Pt 1.42 11.47 20.84; Pt 5.23 4.56 20.84; Pt 2.90 3.26 20.84"}}, "notes_on_the_results": {"doubts": ["With the film polarised upwards, the top electrode's plane 1, counted from the film, slid over the next by 0.5 Å, out of its crystal's stacking.", "With the film polarised downwards, the top electrode's plane 1, counted from the film, slid over the next by 0.6 Å, out of its crystal's stacking."]}, "run_times": ["r²SCAN+rVV10 relaxation of the film's bulk crystal in VASP (12 atoms): 974 s on 32 vCPUs (AMD EPYC).", "r²SCAN+rVV10, PBEsol, LDA, RPBE, TASK band edges of the film's bulk crystal in VASP (12 atoms): 110 s on 32 vCPUs (AMD EPYC).", "HSE06 band edges of the film's bulk crystal in VASP (12 atoms): 2,856 s on 32 vCPUs (AMD EPYC).", "r²SCAN+rVV10 Berry phases and PBEsol optical permittivity of the film's bulk crystal in VASP (12 atoms): 1,084 s on 32 vCPUs (AMD EPYC).", "r²SCAN+rVV10 relaxation of an electrode's bulk crystal in VASP (2 atoms): 181 s on 16 vCPUs (AMD EPYC).", "search for an interface's structure with the learned potential PET-MAD, 4 runs (127 atoms): 578 to 1,010 s each on 32 vCPUs (AMD EPYC, Intel Xeon).", "first relaxation of a capacitor with the learned potential PET-MAD, 18 runs (163 to 199 atoms): 13 to 97 s each on 8 vCPUs (AMD EPYC, Intel Xeon).", "r²SCAN+rVV10 relaxation of a capacitor in VASP, with steps from PET-MAD, 19 runs (163 to 199 atoms): 1,349 to 9,924 s each on 32 vCPUs (AMD EPYC, Intel Xeon).", "r²SCAN+rVV10 single point of a capacitor in VASP, with Bader charges by critic2, 3 runs (199 atoms): 1,646 to 2,989 s each on 32 vCPUs (AMD EPYC, Intel Xeon).", "PBEsol, LDA, RPBE single points of a capacitor in VASP, 3 runs (199 atoms): 1,621 to 2,809 s each on 32 vCPUs (AMD EPYC).", "PBEsol single point of a capacitor in VASP, 3 runs (199 atoms): 2,319 to 2,933 s each on 32 vCPUs (AMD EPYC, Intel Xeon).", "r²SCAN+rVV10 single point of a capacitor with spin in VASP, 3 runs (199 atoms): 2,469 to 4,690 s each on 32 vCPUs (AMD EPYC, Intel Xeon).", "TASK single point of a capacitor in VASP, 3 runs (199 atoms): 1,648 to 2,130 s each on 32 vCPUs (AMD EPYC, Intel Xeon).", "r²SCAN+rVV10 band edges and Berry phase of a crystal that repeats the film's middle in VASP, 3 runs (12 atoms): 81 to 91 s each on 32 vCPUs (AMD EPYC, Intel Xeon).", "tighter r²SCAN+rVV10 single point of a capacitor with spin in VASP (199 atoms): 4,264 s on 32 vCPUs (AMD EPYC)."]}